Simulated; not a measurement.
{"formula": "HgCd4Se5", "space_group": "R3m", "property": "spin–orbit splittings at the band edges", "method": {"name": "r²SCAN with spin–orbit coupling", "program": "dft", "known_error": "In our tests on 11 semiconductors with no atom heavier than tellurium, r²SCAN's split-off energies were typically 5% under the measured ones (in Carrier and Wei, arXiv:cond-mat/0403409), while its gaps are usually too narrow, and its spin splittings have had only one test against measurement (Sakano et al., arXiv:1205.3005)."}, "notes": ["The bands, and so the gap, were made self-consistent with spin–orbit coupling, with no atom moved.", "The remaining notes are on the crystal's structure and ground state.", "The ground state's two gaps alone don't show whether spin–orbit coupling has inverted the bands."], "caution": "Some of these results are doubtful; see the notes after them.", "values": {"r²SCAN_gap_without_the_coupling_eV": 0.52, "r²SCAN_gap_with_the_coupling_eV": 0.42, "valence_top_at": "Γ", "conduction_bottom_at": "Γ", "valence_spin_splitting_meV": 0, "valence_spin_splitting_coefficient_α_eV_Å": "under 0.05", "conduction_spin_splitting_meV": 0, "conduction_spin_splitting_coefficient_α_eV_Å": 0.05}, "structure": {"cell": {"a": 4.322, "c": 52.879}, "sites": [["Hg", "3a", 0, 0, 0], ["Cd", "3a", 0, 0, 0.1997], ["Cd", "3a", 0, 0, 0.4], ["Cd", "3a", 0, 0, 0.5995], ["Cd", "3a", 0, 0, 0.7999], ["Se", "3a", 0, 0, 0.0503], ["Se", "3a", 0, 0, 0.2497], ["Se", "3a", 0, 0, 0.45], ["Se", "3a", 0, 0, 0.6494], ["Se", "3a", 0, 0, 0.8499]], "relaxed_in": "r²SCAN+rVV10", "starting_structure": "a calculated one from the Alexandria database"}, "ground_state": {"method": "r²SCAN+rVV10", "program": "dft", "energy_above_hull_meV_per_atom": 7, "magnetic_order": "none"}, "notes_on_the_results": {"notes": ["r²SCAN's gap with the coupling, 0.42 eV, is well under HSE06's with spin–orbit coupling, 0.85, which can make the spin splittings many times too large.", "Without the coupling, the valence edge at Γ has three levels within 108 meV. With it, the second pair of levels there lies 65 meV lower than the first, and the third 303 meV lower. The closest fit to one threefold level has a split-off energy of 254 meV. That doesn't count as a value, since without the coupling another level lies only 277 meV beyond them, and may be among those pairs.", "Without the coupling, the conduction edge isn't a threefold level that lies clear of the other bands, so it gets no split-off energy.", "Spins at the valence edge: the band's two branches lie within 1 meV of each other. Near Γ they have no splitting that is linear in k, or one with a coefficient under 0.05 eV Å.", "Spins at the conduction edge: the band's two branches lie within 1 meV of each other. Near Γ they part by 2αk, with a linear coefficient α of 0.05 eV Å across [0 0 1] and next to nothing along it. The spins circle round the point at right angles to k, in Rashba's pattern. Their component along any one axis makes up at most 50% of their squared length, with each direction of k weighted by its splitting squared. By the same measure, Rashba's pattern makes up 100%.", "The remaining notes are on the crystal's structure and ground state.", "In r²SCAN+rVV10, a gap as narrow as this crystal's is often half the real one, or less."]}, "run_times": {"this_property": ["r²SCAN single point, 2 runs (10 atoms): 14 s (49 k-points) and 14 s (169 k-points) on 4 vCPUs (AMD EPYC).", "r²SCAN single point with band energies, 2 runs (10 atoms, 100 k-points): 17 s (bands at 7 k-points) and 33 s (bands at 55 k-points) on 4 vCPUs (AMD EPYC).", "r²SCAN+SOC single point with band energies (10 atoms, 64 k-points, with a search for the band edges over many further k-points): 46 s on 16 vCPUs (AMD EPYC).", "Together these used 17 vCPU-minutes."]}}